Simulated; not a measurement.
{"formula": "Ho4Rh7Ge6", "space_group": "Im-3m", "property": "optical response and colour of a metal", "method": {"name": "r²SCAN", "program": "our DFT code", "known_error": "In our tests on 21 metals, its reflectance near 633 nm missed the measured one by 4 percentage points in the median, but by 19 to 28 in copper, TiN and AuAl₂, and in an earlier test by 38 in VN."}, "notes": ["The spectrum is that of independent particles, without local fields or spin–orbit coupling. The free electrons' damping isn't calculated, but taken as 0.1 eV. The transitions between bands are smeared by 0.1 eV, and their lifetimes, which would smooth peaks and dips, are left out.", "A reflectance is a flat surface's at normal incidence, and the colour is that of its mirror reflection in daylight. They and ε are means over polarisations. The film is free-standing and has that mean ε, and the sunlight is AM1.5G. The sphere is far smaller than the wavelength, and a value for a range is a mean over photon energy. The dip is the lowest clear local minimum from 390 to 750 nm, and its place is only rough.", "The 4f electrons of Ho are held in the core, so every transition from or to them is missing.", "The lowest plasmon is taken as the first energy at which ε₁ rises through zero with an ε₂ under 2, or under 5 if that zero is sharp. The strongest peak of energy loss can lie far higher. Over 8 eV ε₁ often grazes zero, so the plasmon can be many eV wide, and another zero could have counted. Its energy hasn't been tested against measurement.", "The remaining notes are on the crystal's structure and ground state.", "Ho is calculated as trivalent, with its 4f electrons held in the core, so their moment and levels are left out. Its PAW file is pslibrary's, regenerated with an added f projector that was set by agreement with VASP."], "values": {"unscreened_plasma_energy_of_free_electrons_eV": 2.84, "lowest_plasmon_eV": 17.01, "interband_onset_eV": null, "reflectance_percent": {"450 nm": 45, "550 nm": 56, "633 nm": 56, "650 nm": 56}, "permittivity_at_633_nm": {"ε1": 7.4, "ε2": 29}, "dip_in_reflectance": {"wavelength_nm": 440, "reflectance_percent": 44}, "interband_ε2": {"0.5 eV": 60, "0.75 eV": 26, "1 eV": 16, "1.25 eV": 15, "1.5 eV": 21, "2 eV": 29, "3 eV": 17, "5 eV": 9.1}, "colour_CIELAB": {"L*": 79, "a*": -2, "b*": 9, "C*": 9}, "sunlight_absorbed_by_an_opaque_piece_percent": 47, "daylight_through_a_10_nm_film_percent": 19, "absorption_of_a_small_sphere_in_water_um2_per_um3": {"400 to 700 nm": 13, "700 to 1350 nm": 4.1}, "mean_interband_ε2_from_800_to_2500_nm": 24}, "structure": {"cell": {"a": 8.318}, "sites": [["Ho", "8c", 0.25, 0.25, 0.25], ["Rh", "2a", 0, 0, 0], ["Rh", "12d", 0.25, 0, 0.5], ["Ge", "12e", 0.3217, 0, 0]], "relaxed_in": "r²SCAN", "starting_structure": "a calculated one from the Open Quantum Materials Database"}, "ground_state": {"method": "r²SCAN", "program": "our DFT code", "energy_above_hull_meV_per_atom": 0, "magnetic_order_without_4f_moments": "none"}, "notes_on_the_results": {"notes": ["The mean ε₁ first rises through zero at 0.41 eV, but with an ε₂ of 58 that is too damped to count as a plasmon. The lowest zero that is sharp, or has little loss, is the plasmon at 17.01 eV.", "Up to 8 eV, the mean ε₂ of the transitions between bands has a local peak of 28 at 1.8 eV. It is already over 1 at 0.3 eV, the lowest energy that is looked at, so no onset is given. A clear window, in which it stays under 1 just above the plasmon, is looked for only where the plasmon lies under 5 eV.", "The absorption of a small sphere of it in water has no strong, clear peak between 0.5 and 5 eV, but rises to 51 μm² per μm³ by 5 eV. The sphere's plasmon needs ε₁ near −3.5 and a small ε₂."]}, "run_times": {"this_property": ["Our DFT code, r²SCAN single point with independent-particle optics (17 atoms, 6×6×6 k-mesh, 266 bands, k·p interpolation between the k-points): 95 s on 4 vCPUs (AMD EPYC)."]}}